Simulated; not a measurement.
{"material": "amorphous Si₇₀Al₃₀ oxynitride with 31% N", "nominal_atomic_percent": {"Al": 11.53, "N": 19.08, "O": 42.48, "Si": 26.91}, "how_its_cells_were_made": "The learned potential PET-MAD-S 1.6 cooled 6 melts of about 102 atoms (starting temperature 3800 to 4400 K) at 85 to 98 K/ps, with its pressure corrected to DFT's, to 45% of their starting temperature, and then to 300 K in a few ps. VASP, in r²SCAN+rVV10 without spin, then relaxed each glass's atoms and volume at 0 K. Springs kept the hot anions from pairing. So fast a quench leaves more disorder than a real glass has, and the composition may really crystallise or unmix.", "cells": 6, "density": {"method": "The volume that VASP's r²SCAN+rVV10 gave after the learned potential's quench.", "known_error": "It was 4% from the measured density (root mean square) in 45 oxide glasses and dense films.", "g_per_cm3": 2.8}, "thermal_conductivity": {"method": "Calculated by the harmonic theory of Allen and Feldman, in r²SCAN+rVV10 without spin, by our plane-wave PAW DFT code. That relaxed each cell's atoms again at its volume, to 0.003 eV/Å, and found its force constants by perturbation theory, at 500 eV and Γ. They were interpolated to 4×4×4 wavevectors, with the long-ranged forces of the Born charges. A mode's diffusivity sums its couplings to the others by the heat flux, and we gave that sum's delta function a Gaussian's standard deviation of 1.6 meV, which is four spacings of the lower half of the modes. The modes have Bose–Einstein statistics, and the structure is frozen at every temperature. Anharmonicity, the long free paths of sound waves, any electrons' heat and a film's interfaces are left out.", "known_error": "It usually reads low, and it failed its check on films. For about 55 bulk oxide glasses at room temperature, it gave a median 0.8 of the measured value, and 0.65 to 1.1 for eight in ten. About a quarter of those were measured as diffusivities, which we multiplied by our own heat capacities. For 19 oxide and nitride films the median was 0.8 too, but that range was 0.5 to 1.6, and it predicted the changes between one laboratory's films no better than assuming none. In–Zn and In–Ga–Zn oxides read 0.45 to 0.75, and no oxide of Hf or Zr could be checked. Other temperatures are nearly unchecked, and the cold values can be much lower still, as Si₃N₄'s was at 100 K.", "numerical_tests": "In tests on three to fourteen oxide cells each, other k-points, a higher cutoff or HSE06 moved the value at 300 K by under 2%. Twice the atoms moved Al₂O₃'s by 2%, and SiO₂'s by −1 ± 8%. VASP's force constants, with our own sum, agreed within 3% in two cells.", "cautions": ["Some of these results are doubtful; see the notes after them."], "at_300_k_w_per_m_k": 1.17, "its_standard_error_over_the_cells": 0.03, "by_cell_at_300_k_w_per_m_k": {"1": 1.17, "2": 1.07, "3": 1.28, "4": 1.13, "5": 1.18, "6": 1.16}, "thermal_diffusivity_at_300_k_mm2_per_s": 0.567, "by_temperature_w_per_m_k": {"100 K": 0.484, "150 K": 0.736, "200 K": 0.923, "250 K": 1.06, "300 K": 1.17, "400 K": 1.3, "500 K": 1.39, "600 K": 1.44}, "notes_on_the_results": {"cautions": ["In cell 6, some interpolated modes away from Γ are imaginary, and are left out.", "In cell 6, halving or doubling the Gaussian changes the value at 300 K by 12%.", "In cells 3, 4, 5 and 6, halving or doubling the Gaussian changes the value at 100 K by 10 to 26%."]}}, "minimum_thermal_conductivity": {"method": "Cahill and Pohl's formula, for comparison, with the speeds of sound from Voigt's averages of VASP's r²SCAN+rVV10 elastic constants. For those a learned potential proposed how the ions follow a strain.", "known_error": "For about 75 oxides and nitrides, the value at 300 K was a median 1.0 times the measured one, and 0.7 to 1.6 for eight in ten. Such cells' Young's moduli average about a fifth under the measured ones, so the speeds are probably a tenth low.", "longitudinal_and_transverse_speeds_km_per_s": [7.99, 4.56], "at_300_k_w_per_m_k": 1.4, "at_high_temperature_w_per_m_k": 1.8}, "thermodynamics": {"method": "Our harmonic sums over the same r²SCAN+rVV10 modes of our DFT code, at constant volume.", "known_error": "They weren't checked against measurements. They leave out anharmonicity, expansion, the glass transition and the configurational entropy.", "heat_capacity_j_per_g_k": {"100 K": 0.215, "150 K": 0.374, "200 K": 0.514, "250 K": 0.633, "300 K": 0.732, "400 K": 0.88, "500 K": 0.977, "600 K": 1.04}, "vibrational_entropy_at_300_k_j_per_k_and_mole_of_atoms": 12.3, "zero_point_energy_mev_per_atom": 103.0}, "vibrations": {"method": "Our sums over the same harmonic r²SCAN+rVV10 modes and Allen–Feldman diffusivities of our DFT code, with the cells pooled. A participation ratio is 1 where all atoms share a mode's energy equally.", "known_error": "They weren't checked against measurements. In four cells of various glasses, VASP's wavenumbers agreed within about 5 cm⁻¹ (root mean square). So small a cell describes the lowest band poorly, and overstates a localised mode's participation ratio.", "columns": ["per cent of the modes", "their mean diffusivity in mm²/s", "per cent of the conductivity at 300 K", "their mean participation ratio at Γ", "per cent of the infrared intensity at Γ, by the Born charges of every cell"], "by_wavenumber_per_cm": {"0 to 100": [2.3, 1.498, 10.2, 0.32, 0.2], "100 to 200": [10.3, 0.809, 23.6, 0.48, 0.7], "200 to 300": [13.1, 0.66, 22.9, 0.46, 2.0], "300 to 400": [13.5, 0.559, 17.9, 0.49, 4.9], "400 to 500": [11.6, 0.45, 10.8, 0.46, 8.2], "500 to 600": [8.5, 0.39, 5.7, 0.4, 7.5], "600 to 700": [8.1, 0.33, 3.8, 0.35, 7.5], "700 to 800": [7.3, 0.227, 1.9, 0.29, 9.8], "800 to 900": [6.8, 0.197, 1.2, 0.19, 16.9], "900 to 1000": [6.3, 0.182, 0.8, 0.15, 16.9], "1000 to 1100": [6.7, 0.214, 0.7, 0.15, 15.4], "1100 to 1200": [4.8, 0.249, 0.4, 0.12, 8.8], "1200 to 1300": [0.7, 0.159, 0.0, 0.04, 1.1]}}, "dielectric_response": {"method": "Perturbation theory in r²SCAN+rVV10 by our DFT code, on a shifted 2×2×2 mesh, with the ions' part from the harmonic modes at Γ. One soft mode can dominate that part in a cell, so these are medians over every cell.", "known_error": "These weren't themselves checked against measurements. In 356 oxide cells both constants were a median 2% above those of a method in VASP, whose static constant erred by about 25% against measured oxides. That one was 1.6 to 1.8 times too high for five of nine films with much La or Zr, and only 0.4 to 0.6 of the four highest measured constants, those of Nb₂O₅, SrTa₂O₆, LaLuO₃ and a bismuth borate.", "electronic_dielectric_constant": 2.94, "static_dielectric_constant": 6.57, "mean_born_charges_e": {"Al": 2.77, "N": -2.14, "O": -1.82, "Si": 3.22}}, "run_times": ["r²SCAN+rVV10 relaxation, perturbation theory with a field and Allen–Feldman sums in our DFT code, 6 runs (99 to 104 atoms): 309 to 410 s each on 16 vCPUs (AMD EPYC, Intel Xeon)."]}